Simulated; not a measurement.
{"formula": "Sr2Zn2Sb2O", "space_group": "P6_3/mmc", "property": "lattice thermal conductivity", "of": {"temperature_K": 600}, "method": {"name": "the phonons' Boltzmann equation with three-phonon, four-phonon and isotope scattering, and wave-like tunnelling between branches, on forces from r²SCAN", "program": "The DFT code, phono3py 4.13 and FourPhonon 1.3, with our own scripts for the force constants", "known_error": "In our tests near 300 K, some in PBEsol, crystals that were too anharmonic for this method or had imaginary modes came out at 0.3 to 4 times the measured value."}, "notes": ["The crystal is taken as perfectly ordered, and any mixing of its elements on one kind of site, as in a solid solution, would usually lower the conductivity, and greatly if their masses differ widely.", "An element's sites are numbered in the order in which the structure lists them.", "Wavevectors q are in the reciprocal axes of the conventional cell.", "The values leave out spin–orbit coupling.", "The remaining notes are on the crystal's structure and ground state.", "The gap of an oxide of Zn, Cd, In or tetravalent Sn in r²SCAN is often half the real one.", "With spin–orbit coupling a gap in r²SCAN is usually too narrow, so it needn't be nearer the real one than the gap without."], "caution": "Some of these results are doubtful; see the notes after them.", "values": {"conductivity_W_per_m_K": null}, "structure": {"cell": {"a": 4.458, "c": 19.675}, "sites": [["Sr", "2a", 0, 0, 0], ["Sr", "2b", 0, 0, 0.25], ["Zn", "4f", "1/3", "2/3", 0.1478], ["Sb", "4f", "1/3", "2/3", 0.6098], ["O", "2c", "1/3", "2/3", 0.25]], "relaxed_in": "r²SCAN", "starting_structure": "a guess, made by putting other elements into another crystal's structure, and relaxing or resizing it with learned potentials"}, "ground_state": {"method": "r²SCAN", "program": "dft", "energy_above_hull_meV_per_atom": 0, "magnetic_order": "none"}, "notes_on_the_results": {"notes": ["The conductivity isn't settled, since in displacements as large as thermal motion's at 600 K the cubic forces are 30.6% of the harmonic ones, and we trust force constants of the lattice at rest only up to 30%. Its phonons' widths are on average 5.0% of their frequencies. The fitted force constants give no imaginary phonon.", "The solution itself came to 1.76 W/(m K), as a mean over directions. That and the figures below may be far off, and count as no values. In our tests, crystals that were too anharmonic mostly came out at 0.4 to 0.9 times their measured conductivities, but CuI at 4 times. The force constants were fitted to the forces in 56 randomly displaced supercells, with Born charges found by perturbation theory with r²SCAN.", "By direction, the solution came to 1.91 W/(m K) in the plane of a and b, and 1.45 along c.", "The heat capacity is 1.69 MJ/(m³ K). In displacements as large as classical thermal motion's, the cubic forces are 31% of the harmonic ones. The strongest bonds set that figure, which says little of a loosely held atom. Over all the modes, most of which carry little heat, the phonons' widths are on average 5.0% of their frequencies, and would be 2.9% without four-phonon scattering. Four-phonon collisions make 17% of the scattering of those that carry the heat.", "Half of the heat is carried by phonons below 55 cm⁻¹, and nine tenths below 114, in a spectrum that reaches 559 and whose widest gap runs from 291 to 458. Half is carried by free paths of over 7.4 nm, in modes that hold 3.1% of the heat capacity. Half is carried by phonons that are faster than 1.8 km/s, and half by those that live longer than 4.4 ps. These medians follow whichever modes still carry the heat, so more scattering can raise them.", "By frequency, in steps of 20 cm⁻¹ from zero, the shares of the heat are 6, 29, 19, 19, 12, 6, 3 and 3%, with 3% above 160. By branch, counted from the lowest at each wavevector, the first 6 carry 17, 11, 16, 5, 9 and 5%, and the other 36 together 37%.", "These are the 8 modes with the largest shares of the heat on this mesh of 507 wavevectors, each with its number of equivalent wavevectors, its frequency, speed and lifetime, and their joint share: branch 3 at q = (1/13, 0, 0), ×6, 28 cm⁻¹, 4.2 km/s, 20 ps, 6.2%; branch 1 at q = (1/13, 0, 1/3), ×12, 21 cm⁻¹, 2.2 km/s, 26 ps, 4.0%; branch 1 at q = (1/13, 0, 0), ×6, 15 cm⁻¹, 2.1 km/s, 48 ps, 4.0%; branch 5 at q = (1/13, 0, 1/3), ×12, 36 cm⁻¹, 4.0 km/s, 7.0 ps, 3.4%; branch 3 at q = (0, 0, 1/3), ×2, 22 cm⁻¹, 3.8 km/s, 29 ps, 2.5%; branch 2 at q = (1/13, 0, 1/3), ×12, 21 cm⁻¹, 2.3 km/s, 12 ps, 2.1%; branch 2 at q = (1/13, 0, 0), ×6, 17 cm⁻¹, 2.5 km/s, 11 ps, 1.2%; branch 3 at q = (1/13, 0, 1/3), ×12, 31 cm⁻¹, 2.2 km/s, 12 ps, 1.2%. The modes nearest Γ also stand for the longer waves that the mesh misses, so their shares, and those of the lowest frequencies, depend on the mesh. The four-phonon rates are sampled at random, so the lifetime and share of a mode that is scattered mostly that way can be far off.", "It would be 23% higher without four-phonon scattering, 1% higher with one isotope of each element, and the same by relaxation times, which treat every collision as resisting the flow. Tunnelling between modes gives 16% of it, or 0.28 W/(m K), which is left out of the shares of the heat above. Our own correction for the longest sound waves, which phono3py's mesh samples poorly, gives 8% of the conductivity. In grains of 100 nm, whose walls scatter every phonon, it is 1.52 W/(m K), or 86% as much. That includes 0.28 W/(m K) of tunnelling, which was calculated again with the walls' scattering added to the modes' widths. Of the heat in those grains, tunnelling aside, half is carried below 62 cm⁻¹ and nine tenths below 120, and the lowest three branches carry 37%. With tunnelling, the conductivity within such a grain is 1.65 W/(m K) along a, 1.65 along b and 1.24 along c. Tunnelling isn't calculated again for the mean values without four-phonon scattering and with one isotope of each element, but is held at 0.28 W/(m K).", "By the fitted force constants, the lowest optical mode at Γ is 39 cm⁻¹, moving the atoms mostly perpendicular to c, with 38% of its kinetic energy on Sb, 29% on Zn and 29% on Sr (29% on Sr2); and the lowest mode of the waves that double the cell, at A, is 22 cm⁻¹, moving the atoms mostly perpendicular to c, with 43% of its kinetic energy on Sb, 31% on Sr (16% on Sr2 and 14% on Sr1) and 24% on Zn. Under 40 cm⁻¹ the fit can be off by tens of cm⁻¹, and can hide a weak instability. A mode can be low because its atoms are heavy, so these shares needn't show which atom is held most loosely.", "At 600 K its phonons are strongly damped. Heat then also shifts their frequencies, which is left out, and can change the value by a third or more.", "A separate calculation of its harmonic spectrum, by frozen waves, found no imaginary mode at its own wavevectors."]}, "run_times": {"this_property": ["Drawing of randomly displaced supercells: 1 s on 4 vCPUs (Intel Xeon).", "r²SCAN single point, 60 runs: from 8 s (56 atoms, 4 k-points) to 78 s (70 atoms, 20 k-points) on 16 vCPUs (AMD EPYC), summing to 19 min.", "r²SCAN DFPT permittivity and Born charges with their ground state (14 atoms, 98 k-points, 507-point k-mesh for the density and further k-points of its own for the field's response): 3.0 min on 16 vCPUs (AMD EPYC).", "phono3py and FourPhonon, phonon Boltzmann transport with three-phonon scattering and randomly sampled four-phonon processes, after a fit of force constants to given forces (14 atoms, 507 three-phonon q-points): 4.4 min on 16 vCPUs (Intel Xeon).", "Together these used 7.2 vCPU-hours."]}}